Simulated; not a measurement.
{"formula": "SbP2O6F", "space_group": "C2/c", "property": "band gap", "method": {"name": "HSE06, without phonons or spin–orbit coupling, but for the values that name the coupling", "program": "dft"}, "notes": ["HSE06's band edges were sought on its k-mesh, at points where the ground state's bands lie at or near their edges, and where its own levels pointed to a narrower gap. So a place that symmetry doesn't fix is usually taken from those bands, and is only rough.", "The change that spin–orbit coupling makes to the gap is from HSE06 made self-consistent with it.", "Coordinates of k are in the reciprocal axes of the conventional cell."], "caution": "The crystal's structure or ground state is in some doubt; see the notes after the results.", "values": {"band_gap_eV": 5.34, "gap_type": "direct", "valence_top_at": "near k = (0.76, 0, −0.51)", "conduction_bottom_at": "near k = (0.76, 0, −0.51)", "least_direct_gap_eV": 5.34, "band_gap_with_spin_orbit_eV": 5.26, "least_direct_gap_with_spin_orbit_eV": 5.26}, "structure": {"cell": {"a": 13.266, "b": 11.79, "c": 4.379, "beta": 116.12}, "sites": [["Sb", "4e", 0, 0.2394, 0.25], ["P", "8f", 0.2348, 0.0802, 0.5316], ["O", "8f", 0.1121, 0.1094, 0.4162], ["O", "8f", 0.1782, 0.3378, 0.265], ["O", "8f", 0.2485, 0.4583, 0.7903], ["F", "4e", 0, 0.7906, 0.25]], "relaxed_in": "r²SCAN", "starting_structure": "a calculated one from the Alexandria database"}, "ground_state": {"method": "r²SCAN", "program": "dft", "energy_above_hull_meV_per_atom": 41, "band_gap_eV": 4.52, "band_gap_with_spin_orbit_eV": 4.45, "magnetic_order": "none"}, "notes_on_the_results": {"notes": ["The conduction bands are as low at the zone-boundary point k = (0.5, 0.5, −0.5), to within 0.01 eV.", "The remaining notes are on the crystal's structure and ground state.", "The crystal's relaxation moved far from the starting structure."], "on_the_method": {"known_error": "In our tests on crystals other than halides to which it gave 4 to 6 eV, HSE06 missed 14 measured band gaps by 0.4 eV on average, nearly always too narrow, and 28 edges of absorption by as much, either way."}}, "run_times": {"this_property": ["HSE06 single point with band energies, 2 runs (20 atoms): 22 s (18 k-points, bands at 4 k-points) and 23 s (24 k-points, bands at 3 k-points) on 16 vCPUs (AMD EPYC).", "HSE06+SOC single point with band energies (20 atoms, 18 k-points, bands at 4 k-points): 2.7 min on 16 vCPUs (AMD EPYC).", "Together these used 56 vCPU-minutes."]}}